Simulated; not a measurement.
{"formula": "Ba4Ag3Au", "space_group": "Pmm2", "property": "Mössbauer parameters", "of": {"nucleus": "197Au"}, "method": {"name": "r²SCAN", "program": "dft", "known_error": "Those of linear gold(I) were 11 to 38% too small, and those of square-planar gold(III) up to 1.9 mm/s off, most of all where the measured one is near zero."}, "notes": ["Spin–orbit coupling is left out, which can move the gradients at and beside Au. In our tests it moved some heavy elements' by next to nothing, and Bi's in Bi₂Se₃ by over half.", "The line was fitted to shifts from −1.47 to +2.45 mm/s, so one outside that range may be further off."], "caution": "The crystal's structure or ground state is in some doubt; see the notes after the results.", "values": {"sites": {"Au": {"isomer_shift_mm_per_s": null, "quadrupole_splitting_mm_per_s": 1.24, "Vzz_1e21_V_per_m2": 10.7, "asymmetry": 0.76, "Vzz_axis": "along a"}}}, "structure": {"cell": {"a": 4.628, "b": 4.952, "c": 12.44}, "sites": [["Ba", "1a", 0, 0, 0], ["Ba", "1b", 0, 0.5, 0.2672], ["Ba", "1c", 0.5, 0, 0.4978], ["Ba", "1d", 0.5, 0.5, 0.7789], ["Ag", "1a", 0, 0, 0.7035], ["Ag", "1b", 0, 0.5, 0.571], ["Ag", "1c", 0.5, 0, 0.2041], ["Au", "1d", 0.5, 0.5, 0.0622]], "relaxed_in": "r²SCAN", "starting_structure": "a calculated one from the Alexandria database"}, "ground_state": {"method": "r²SCAN", "program": "dft", "energy_above_hull_meV_per_atom": 5, "magnetic_order": "none"}, "notes_on_the_results": {"notes": ["The parameters are for atoms at rest. Velocities are for the γ ray of 77.3 keV. The splitting has the sign of eQVzz, for the ground level's tabulated quadrupole moment Q of +547 mb (Stone, IAEA, INDC(NDS)-0833, 2021).", "At Au the isomer shift comes out as +6.66 mm/s.", "By Löwdin's projections in the DFT code, Au's d orbitals hold 9.73 electrons, and dxy + dx²−y² − (dxz + dyz)/2 − dz² is 0.00, with z along the axis of Vzz. These counts move charge from anions to cations, so they compare only between sites with like neighbours, and to about 0.03 electron. A positive imbalance makes Vzz more positive, but uneven p orbitals, which aren't counted, often outweigh it.", "The isomer shift is against a source in Pt, from the density at the nucleus by a straight line that is fitted to the measured shifts of 12 sites. It misses those by nearly a fifth of their range, so the shift isn't given as a value.", "The remaining notes are on the crystal's structure and ground state.", "Another structure of this formula, one from OQMD in space group Pm, lies 5 meV per atom below the crystal."]}, "run_times": {"this_property": ["r²SCAN single point with electric field gradients (8 atoms, 1,430 k-points): 2.9 min on 4 vCPUs (Intel Xeon).", "r²SCAN single point with electric field gradients on a coarser k-mesh as a check (8 atoms, 660 k-points): 2.0 min on 4 vCPUs (Intel Xeon).", "r²SCAN single point (8 atoms, 336 k-points): 37 s on 4 vCPUs (AMD EPYC).", "Together these used 22 vCPU-minutes."]}}